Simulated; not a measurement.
{"formula": "C3H12NNaO8P2", "space_group": "P-1", "property": "Seebeck coefficient against doping and temperature", "of": {"carriers": "electrons"}, "method": {"name": "Boltzmann equation at a constant relaxation time, on HSE06's bands with spin–orbit coupling, as our own script fitted them to its levels and r²SCAN's", "program": "The DFT code and BoltzTraP2 26.3.1", "known_error": "In our only tests with gaps over 1 eV in r²SCAN, on three oxides and TiCoSb, whose gaps reach 2.2 eV, it fell short of all 14 measured coefficients, typically by a third. Our checks add no k-points between the lines that a note describes, so a value can occasionally be off by several times what they show, above all where many bands cross near an edge, as in a supercell."}, "notes": ["Each mass is that of one parabolic band with as many electrons and the same conductivity or Seebeck coefficient.", "The values without an axis are for grains of all orientations side by side. In so low a symmetry the axes are the conductivity's principal ones, which are found anew at each doping and temperature.", "While one sign of carrier conducts, the coefficient depends on how the relaxation time changes with energy, and not on its length. The second set of values has scattering in proportion to the density of states, which in doped crystals missed measurements by more, nearly always falling short, and sometimes had the wrong sign.", "The highest power factor is sought among the dopings of 10¹⁷ to 10²¹ per cm³ that give the coefficient the carriers' own sign, and leave the Fermi level within 0.5 eV of the gap.", "Doping only moves the Fermi level in the static crystal's bands, which is crude at 10²¹ per cm³. Phonon drag and polarons are left out, and whether the crystal can be so doped or so heated isn't calculated.", "The remaining notes are on the crystal's structure and ground state.", "The gap in r²SCAN+rVV10 is typically 20 to 30% too narrow, by our tests."], "structure": {"cell": {"a": 5.827, "b": 9.062, "c": 9.229, "alpha": 85.86, "beta": 77.03, "gamma": 87.71}, "sites": [["Na", "2i", 0.2012, 0.3996, 0.3808], ["C", "2i", 0.1155, 0.0143, 0.8091], ["C", "2i", 0.1696, 0.9446, 0.6597], ["C", "2i", 0.3363, 0.8088, 0.6459], ["P", "2i", 0.2363, 0.6614, 0.7929], ["P", "2i", 0.3518, 0.744, 0.457], ["O", "2i", 0.0177, 0.3701, 0.1955], ["O", "2i", 0.1587, 0.6387, 0.4594], ["O", "2i", 0.261, 0.7279, 0.942], ["O", "2i", 0.3567, 0.8772, 0.3472], ["O", "2i", 0.3603, 0.2997, 0.9727], ["O", "2i", 0.3962, 0.3389, 0.5783], ["O", "2i", 0.4133, 0.5331, 0.7595], ["O", "2i", 0.4305, 0.1597, 0.3411], ["N", "2i", 0.0133, 0.1656, 0.7876], ["H", "2i", -0.0154, 0.9519, 0.8908], ["H", "2i", 0.0045, 0.9144, 0.6333], ["H", "2i", 0.0432, 0.785, 0.113], ["H", "2i", 0.1352, 0.2316, 0.7167], ["H", "2i", 0.1321, 0.8414, 0.2604], ["H", "2i", 0.2483, 0.0284, 0.5735], ["H", "2i", 0.2291, 0.3285, 0.0559], ["H", "2i", 0.2725, 0.0255, 0.8525], ["H", "2i", 0.3809, 0.3856, 0.9002], ["H", "2i", 0.4251, 0.7161, 0.9705], ["H", "2i", 0.3958, 0.4235, 0.6462], ["H", "2i", 0.4124, 0.0509, 0.3424]], "relaxed_in": "r²SCAN+rVV10", "starting_structure": "a measured one from the Crystallography Open Database"}, "values": {"net_doping_per_cm3": [1e+18, 1e+19, 1e+20, 1e+21], "seebeck_coefficient_microvolt_per_K": {"300 K": [-539, -342, -155, -27], "600 K": [-617, -419, -224, -53], "900 K": [-657, -458, -261, -77]}, "seebeck_coefficient_with_scattering_by_density_of_states_microvolt_per_K": {"300 K": [-499, -303, -122, -18], "600 K": [-577, -379, -186, -34], "900 K": [-620, -422, -226, -51]}, "seebeck_coefficient_by_axis_microvolt_per_K": {"best conducting": {"300 K": [-535, -338, -153, -34], "600 K": [-618, -420, -226, -59], "900 K": [-660, -461, -265, -76]}, "second": {"300 K": [-535, -338, -152, -10], "600 K": [-606, -408, -211, -37], "900 K": [-637, -438, -240, null]}, "third": {"300 K": [-554, -357, -168, -33], "600 K": [-634, -436, -240, null], "900 K": [-681, -483, -286, -55]}}, "conductivity_over_relaxation_time_1e18_per_ohm_m_s": {"300 K": [0.021, 0.21, 2.1, 16], "600 K": [0.02, 0.2, 2.0, 15], "900 K": [0.018, 0.18, 1.8, 13]}, "conductivity_over_relaxation_time_by_axis_1e18_per_ohm_m_s": {"best conducting": {"300 K": [0.029, 0.29, 2.8, 23], "600 K": [0.027, 0.27, 2.6, 21], "900 K": [0.024, 0.24, 2.4, 19]}, "second": {"300 K": [0.024, 0.24, 2.3, 14], "600 K": [0.021, 0.21, 2.1, 12], "900 K": [0.018, 0.18, 1.7, 11]}, "third": {"300 K": [0.011, 0.11, 1.2, 11], "600 K": [0.012, 0.12, 1.2, 11], "900 K": [0.012, 0.12, 1.2, 9.9]}}, "fermi_level_above_the_conduction_band_bottom_eV": {"300 K": [-0.1, -0.04, 0.04, 0.24], "600 K": [-0.25, -0.13, 0.0, 0.24], "900 K": [-0.42, -0.24, -0.05, 0.22]}, "conductivity_mass_in_electron_masses": {"300 K": [1.3, 1.3, 1.3, 1.8], "600 K": [1.4, 1.4, 1.4, 1.9], "900 K": [1.6, 1.6, 1.6, 2.1]}, "seebeck_mass_in_electron_masses": {"300 K": [1.4, 1.4, 1.4, 0.89], "600 K": [1.3, 1.3, 1.3, 0.89], "900 K": [1.2, 1.2, 1.2, 0.89]}, "highest_power_factor_over_relaxation_time_1e10_W_per_m_K2_s": {"300 K": 5.1, "600 K": 11, "900 K": 14}, "doping_at_that_power_factor_per_cm3": {"300 K": 1e+20, "600 K": 2e+20, "900 K": 3e+20}, "seebeck_coefficient_at_that_power_factor_microvolt_per_K": {"300 K": -144, "600 K": -165, "900 K": -178}, "gap_of_these_bands_eV": 6.67}, "ground_state": {"method": "r²SCAN+rVV10", "program": "dft", "energy_above_hull_meV_per_atom": 109, "magnetic_order": "none"}, "notes_on_the_results": {"notes": ["The bands are r²SCAN's, corrected by a fit to HSE06's own levels at 37 k-points. Near the edges the fit misses a point that is left out of it by about 1 meV, on average.", "The bands have a gap of 6.67 eV, against a gap of 5.61 eV in r²SCAN with spin–orbit coupling.", "Within 0.3 eV of their bottom, the conduction bands have minima at Γ (one valley).", "The sums count the calculated bands' states within 1.2 eV of the band edges, with BoltzTraP2's limit on the Fermi function's argument (fd._FD_XMAX) set to 60. For the second set, our script finds the mean squared velocity at each energy in bins of 0.005 meV, on up to eight randomly shifted k-meshes.", "BoltzTraP2 interpolated the bands from 690 k-points that symmetry leaves distinct, and misses further points near the edges by about 1 meV. The crystal's lattice planes lie up to 9.0 Å apart, so each k-point near a band edge was put on a line of 16 across the zone, at right angles to those planes. As a check, the sums were repeated with lines of half as many, and with a Fourier series that is smoother from one line to the next, each time with other random shifts. That changes the given tables of Seebeck coefficients and conductivities by 5% or less, with a coefficient's size taken as at least 86 μV/K and at most 500. Any that it changes by over 5%, or doesn't give, is null, as is an axis's coefficient wherever its conductivity is. So is any mass or power factor that rests on one, or itself changes by over 10%, or whose best doping isn't settled."]}, "run_times": {"this_property": ["r²SCAN single point, 2 runs (54 atoms): 8 s (24 k-points) and 18 s (84 k-points) on 16 vCPUs (AMD EPYC).", "r²SCAN single point with band energies, 2 runs (54 atoms, 24 k-points): 17 s (bands at 29 k-points) and 20 s (bands at 85 k-points) on 16 vCPUs (AMD EPYC).", "r²SCAN+SOC single point with band energies, 5 runs (54 atoms, 24 k-points): from 36 s (bands at 10 k-points) to 99 s (bands at 43 k-points) on 16 vCPUs (Intel Xeon), summing to 6.0 min.", "Gaussian-process model of a hybrid's correction to the bands, 3 runs: 1 to 2 s each on 4 vCPUs, summing to 5 s.", "HSE06+SOC single point with band energies, 4 runs (54 atoms, 12 k-points, light settings): from 2.3 min (bands at 6 k-points) to 4.3 min (bands at 9 k-points) on 32 vCPUs (Intel Xeon), summing to 12 min.", "r²SCAN+SOC single point with band energies, 8 runs (54 atoms, 24 k-points): from 1.8 min to 3.7 min (both of those: bands at 72 k-points) on 16 vCPUs (Intel Xeon), summing to 19 min.", "BoltzTraP2, band interpolation and Boltzmann transport, 3 runs (54 atoms, 9 bands): from 17 s (346 irreducible k-points) to 21 s (690 irreducible k-points) on 4 vCPUs (AMD EPYC), summing to 56 s.", "BoltzTraP2, band interpolation and search for valleys (54 atoms, 9 bands, 119 irreducible k-points): 3 s on 4 vCPUs (AMD EPYC).", "Together these used 13 vCPU-hours."]}}